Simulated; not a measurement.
{"formula": "Ni2MnSe4", "space_group": "C2/m", "property": "plasma frequency and Fermi velocity", "method": {"name": "r²SCAN", "program": "The DFT code and BoltzTraP2 26.3.1", "known_error": "In our tests on 28 metals, its plasma frequencies missed the measured ones by 13% in the median and were mostly too high, most of all in the magnets Fe and FeSn, at 1.7 and 2.6 times the measured."}, "notes": ["BoltzTraP2 interpolated the bands from 1574 irreducible k-points. The sums over the Fermi surface are at 300 K, without spin–orbit coupling. The plasma frequency is Drude's, unscreened. All electrons are taken to have one mean free path λ, which isn't calculated. Correlations that make electrons heavier are left out.", "These are the figures of the magnetic order that is given, and can change much with that order.", "The remaining notes are on the crystal's structure and ground state.", "Without a U, r²SCAN can turn an insulating sulfide or selenide with moments into a metal, as r²SCAN did GaV₄S₈ in our tests, though most such metals had no gap in HSE06 either.", "r²SCAN can give a metal moments that are too large, or that the real one lacks, and can choose the wrong order."], "caution": "The crystal's structure or ground state is in some doubt; see the notes after the results.", "structure": {"cell": {"a": 12.872, "b": 3.608, "c": 6.269, "beta": 118.52}, "sites": [["Ni", "4i", 0.258, 0, 0.2767], ["Mn", "2a", 0, 0, 0], ["Se", "4i", 0.129, 0, 0.462], ["Se", "4i", 0.3624, 0, 0.0269]], "relaxed_in": "r²SCAN", "starting_structure": "a calculated one from the Alexandria database"}, "values": {"plasma_frequency_eV": 2.4, "rms_fermi_velocity_1e5_m_per_s": 2.89, "resistivity_times_mean_free_path_1e-16_ohm_m2": 26.4, "lowest_plasma_frequency_eV": 1.96, "highest_plasma_frequency_eV": 2.72, "resistivity_times_mean_free_path_along_best_axis_1e-16_ohm_m2": 20.5, "resistivity_times_mean_free_path_along_worst_axis_1e-16_ohm_m2": 37.9}, "ground_state": {"method": "r²SCAN", "program": "dft", "energy_above_hull_meV_per_atom": 57, "magnetic_order": "antiferromagnetic", "kind_of_order_is_decided_in_this_method": false}, "notes_on_the_results": {"notes": ["The plasma frequency is 2.72 eV along b, 2.47 at 8° from the normal to the bc plane and 1.96 at 8° from c, with a root mean square of 2.40. On their own k-mesh, these sums have 0.48 states per eV and atom at the Fermi level.", "The resistivity times λ is 20.5 × 10⁻¹⁶ Ω m² along b, 26.0 at 6° from the normal to the bc plane and 37.9 at 6° from c, with a harmonic mean of 26.4.", "The remaining notes are on the crystal's structure and ground state.", "The magnetic order is undecided, since the lowest states are too close to rank with confidence."]}, "run_times": {"this_property": ["r²SCAN single point with band energies, 11 runs (14 atoms, 384 k-points, spin-polarised): from 34 s (bands at 111 k-points) to 2.0 min (bands at 320 k-points) on 16 vCPUs (AMD EPYC), summing to 11 min.", "BoltzTraP2, band interpolation and Boltzmann transport, 4 runs (14 atoms): from 3 s (12 bands, 111 irreducible k-points) to 13 s (14 bands, 1,574 irreducible k-points) on 4 vCPUs (AMD EPYC), summing to 23 s.", "Together these used 3.0 vCPU-hours."]}}